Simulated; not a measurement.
{"material": "amorphous SiO₂/largely crystalline HfO₂ with an oxide layer of 75% Al and 25% Ca", "family": "dipole layers between amorphous silica and largely crystalline hafnia", "design": {"dopant": "Ca", "codopant": "Al", "share": 75}, "added_cations_1e14_per_cm2": {"Al": 5.44, "Ca": 1.81}, "method": "Learned potentials made this structure. NEP89 quenched the two films, and PET-MAD relaxed them, and then, with every mass set to 25 u, melted the middle of the stack at 5000 K, held it at 3200 K for 4.5 ps, cooled it to 1400 K in 9 ps and then to 100 K, and relaxed it. r²SCAN at 500 eV (PAW, Γ point, dipole correction) then relaxed it for up to 12 steps, towards 0.12 eV/Å. Atoms tagged 0 stayed where the potentials put them, and those tagged 2 moved as one body. The undoped stacks' and crystalline oxides' values were calculated beforehand in the DFT code, with the same PAW files. A threshold shift is the vacuum step of a blank, which is the same stack with a layer of HfO₂, less this stack's.", "check_against_measurements": "This method missed its check: for six elements, differences between mean shifts were 0.32 V off, where 0.25 was allowed and predicting no change gives 0.44. That supports a large change's direction, and not its size. The other quantities are unchecked. Measured with Al alone, in other stacks: +40 mV for each 10¹⁴/cm² (Suarez-Segovia et al., IEEE Electron Device Letters), and +0.12 V for 0.56 nm of its oxide (Zheng et al., IEEE Transactions on Electron Devices, 2022). No measured shift was compared for Ca.", "limits": "There is no silicon channel, gate metal or fixed charge, and the layer was put at the interface by hand. The potentials have no explicit long-range electrostatics. PET-MAD's energies favour large dipoles more than r²SCAN's do, so it probably exaggerates differences between layers. The slab's free faces can set its gap. The melt's height is fixed by an assumed volume for each oxide, which the added thickness mostly repeats.", "note": "This is one small glass. Its step scatters from glass to glass by 0.6 to 1.2 V, depending on the layer, so only the mean of many is a prediction. A state's shares are as the DFT code divides it among the atoms, and another division would give other shares.", "zero_of_the_shifts": "The blank only adds HfO₂ to HfO₂, which should shift nothing, yet its vacuum step lies 0.26 ± 0.05 V from that of the stack with no layer, for an unknown cause. So the zero of these shifts is unsure by about that much, and those from the blank were mostly more negative than the measured ones. This layer's mean shift is negative from the blank and positive from the stack with no layer, so the calculation doesn't show which way it moves a threshold.", "threshold_shift_of_all_cells_V": {"mean": -0.211, "standard_error": 0.076, "cells": 126, "mean_from_the_stack_with_no_layer": 0.06}, "r2SCAN": {"vacuum_step_hafnia_less_silica_eV": -1.696, "slab_gap_eV": 4.248, "highest_filled_state_shares": {"O": 0.94, "Si": 0.02, "Hf": 0.03, "Al": 0.0, "Ca": 0.01}, "lowest_empty_state_shares": {"O": 0.4, "Si": 0.0, "Hf": 0.6, "Al": 0.0, "Ca": 0.0}, "threshold_shift_V": 0.405, "largest_force_left_eV_per_angstrom": 0.084, "dopants": {"Al": {"effective_coordination_number": 4.04, "oxygen_bond_angstrom": 1.783, "share_of_its_oxygens_on_Si": 0.48, "share_of_its_oxygens_on_Hf": 0.52}, "Ca": {"effective_coordination_number": 4.95, "oxygen_bond_angstrom": 2.373, "share_of_its_oxygens_on_Si": 0.6, "share_of_its_oxygens_on_Hf": 0.5}}, "Si_O_Si_bridges": 37, "oxygens_on_one_Si": 22, "O_O_bonds": 0}, "structure_from_the_learned_potentials": {"cell_angstrom": [10.5, 10.5, 29.0], "elements": "O Si O Si O O O Si Si Si Si O O O O O O O Si O O O O O O O O Si Si O O O Si Si Si Si O O O O O Si O Si Si O O Si O O O Si Si Si O O Si O O O O O O O O O O Si Si O O Si O O O Hf Hf O O O O Hf Hf O O Hf O O O Hf Hf O Hf O O O O O O Hf Hf Hf O Hf Hf O O O O O O O O O Hf Hf Hf O O O O Hf Hf O O O Hf O O Hf O Hf Hf O Hf O O O O Hf O O O O Al Ca Al O O Al Al O O O O Al Ca O O O O O Al", "tags": "0001110010001000011100110010001011000011000011100001111111001111101111101221112211222212211111211122221112111111111222212222221111212121221222221111111111111111111", "positions_angstrom": [[5.39, 8.342, 6.034], [2.246, 3.444, 6.118], [2.34, 6.485, 8.102], [3.627, 9.144, 10.984], [8.974, 5.368, 10.661], [8.976, 6.299, 13.794], [1.194, 2.421, 5.401], [0.856, 8.887, 6.617], [7.965, 4.194, 10.21], [4.861, 2.137, 6.733], [2.404, 6.354, 6.473], [0.125, 1.775, 7.726], [9.822, 8.976, 10.482], [1.341, 10.381, 6.179], [5.27, 7.155, 8.35], [6.27, 3.005, 6.745], [5.158, 4.375, 8.593], [3.931, 2.968, 10.679], [2.832, 1.814, 11.113], [6.248, 9.255, 14.804], [3.773, 2.955, 5.826], [7.704, 4.504, 8.629], [6.919, 1.718, 12.259], [3.491, 4.688, 14.495], [3.962, 6.274, 6.105], [1.108, 8.76, 8.214], [2.547, 8.266, 10.158], [6.443, 4.4, 7.598], [5.823, 9.786, 6.648], [7.312, 9.922, 6.059], [7.739, 0.028, 10.56], [1.628, 7.661, 5.878], [5.024, 5.83, 19.897], [7.052, 3.312, 12.739], [0.986, 2.712, 8.706], [5.941, 8.342, 9.206], [6.418, 5.698, 6.606], [5.719, 9.681, 8.277], [3.438, 0.294, 10.938], [1.175, 9.134, 13.855], [4.353, 1.982, 8.284], [0.433, 1.247, 6.222], [5.031, 0.62, 6.175], [8.786, 10.09, 6.612], [0.244, 9.477, 15.165], [5.12, 8.686, 10.532], [3.594, 8.737, 12.506], [1.553, 7.498, 9.116], [9.752, 8.802, 6.349], [9.444, 0.815, 5.76], [1.853, 4.984, 5.783], [2.584, 5.956, 15.126], [0.054, 5.066, 10.488], [7.866, 6.084, 14.992], [2.6, 2.152, 12.696], [1.156, 5.872, 14.416], [7.413, 1.56, 10.698], [8.583, 2.67, 10.432], [0.121, 3.906, 9.353], [8.699, 10.322, 8.227], [7.53, 8.188, 9.434], [6.794, 4.238, 11.386], [8.449, 4.816, 15.848], [0.674, 6.503, 10.053], [1.627, 1.954, 10.016], [2.088, 3.343, 7.717], [0.53, 4.657, 11.986], [8.582, 9.46, 9.641], [4.906, 2.96, 9.408], [8.524, 3.546, 13.33], [6.265, 2.155, 9.75], [5.295, 6.881, 6.748], [8.875, 8.108, 19.171], [7.759, 0.582, 23.595], [7.431, 9.332, 21.782], [1.737, 7.659, 17.782], [7.285, 0.463, 18.083], [1.31, 9.674, 18.224], [10.2, 0.587, 23.544], [4.902, 9.338, 21.586], [3.549, 5.619, 19.259], [4.925, 2.288, 17.01], [1.069, 4.082, 22.071], [2.508, 4.081, 23.597], [4.949, 7.587, 23.544], [8.905, 5.832, 23.171], [0.659, 8.284, 16.235], [7.759, 4.082, 23.599], [2.182, 2.332, 21.783], [10.048, 2.47, 19.318], [7.636, 4.132, 17.652], [5.727, 4.126, 16.517], [4.783, 9.352, 19.452], [6.088, 0.748, 16.278], [2.509, 0.581, 23.597], [6.658, 2.395, 18.192], [3.464, 2.799, 18.333], [0.838, 0.85, 19.991], [7.431, 2.334, 21.784], [3.654, 5.832, 23.172], [3.654, 9.331, 23.17], [6.319, 4.084, 22.072], [2.534, 5.702, 16.742], [9.619, 6.115, 19.468], [10.264, 9.553, 19.511], [2.181, 9.332, 21.782], [3.409, 0.168, 20.06], [6.261, 8.938, 17.874], [8.432, 9.61, 16.983], [0.833, 7.688, 19.837], [1.039, 2.445, 17.789], [1.03, 3.927, 19.942], [3.776, 2.263, 15.356], [3.333, 7.382, 14.974], [2.216, 4.423, 18.398], [1.068, 0.582, 22.071], [8.905, 2.333, 23.172], [10.2, 4.088, 23.541], [10.154, 2.339, 21.587], [7.928, 6.128, 18.215], [7.76, 7.582, 23.596], [1.069, 7.582, 22.069], [8.904, 9.332, 23.171], [2.509, 7.581, 23.595], [10.153, 9.341, 21.585], [10.152, 5.841, 21.585], [4.84, 9.354, 16.28], [4.152, 0.284, 17.66], [6.069, 4.641, 19.71], [10.175, 4.62, 13.784], [2.181, 5.831, 21.782], [2.439, 0.893, 18.607], [6.318, 7.582, 22.071], [6.263, 0.167, 19.802], [6.318, 0.582, 22.07], [5.572, 7.394, 19.917], [7.432, 5.831, 21.785], [10.2, 7.587, 23.542], [0.563, 5.847, 18.161], [3.654, 2.331, 23.173], [4.904, 2.338, 21.588], [4.949, 4.086, 23.544], [4.95, 0.584, 23.543], [4.902, 5.841, 21.587], [0.096, 2.129, 16.262], [5.247, 0.859, 13.885], [2.871, 8.798, 14.017], [5.82, 3.287, 13.777], [8.973, 0.668, 19.225], [7.876, 9.11, 15.356], [5.303, 4.573, 14.842], [0.847, 3.142, 14.908], [3.622, 10.066, 14.94], [6.359, 5.886, 14.469], [9.292, 9.283, 14.388], [7.786, 7.896, 17.74], [10.064, 8.084, 12.451], [0.345, 0.48, 15.763], [9.121, 2.578, 17.224], [8.915, 4.14, 19.373], [3.651, 8.287, 17.828], [7.865, 7.415, 15.964], [2.59, 2.954, 14.275]]}, "structure_after_r2SCAN": {"cell_angstrom": [10.5, 10.5, 29.0], "elements": "O Si O Si O O O Si Si Si Si O O O O O O O Si O O O O O O O O Si Si O O O Si Si Si Si O O O O O Si O Si Si O O Si O O O Si Si Si O O Si O O O O O O O O O O Si Si O O Si O O O Hf Hf O O O O Hf Hf O O Hf O O O Hf Hf O Hf O O O O O O Hf Hf Hf O Hf Hf O O O O O O O O O Hf Hf Hf O O O O Hf Hf O O O Hf O O Hf O Hf Hf O Hf O O O O Hf O O O O Al Ca Al O O Al Al O O O O Al Ca O O O O O Al", "tags": "0001110010001000011100110010001011000011000011100001111111001111101111101221112211222212211111211122221112111111111222212222221111212121221222221111111111111111111", "positions_angstrom": [[5.39, 8.342, 6.034], [2.246, 3.444, 6.118], [2.34, 6.485, 8.102], [3.617, 9.144, 10.973], [8.972, 5.384, 10.658], [8.754, 6.478, 13.621], [1.194, 2.421, 5.401], [0.856, 8.887, 6.617], [7.956, 4.219, 10.204], [4.861, 2.137, 6.733], [2.404, 6.354, 6.473], [0.125, 1.775, 7.726], [9.845, 8.993, 10.42], [1.341, 10.381, 6.179], [5.27, 7.155, 8.35], [6.27, 3.005, 6.745], [5.158, 4.375, 8.593], [3.937, 2.959, 10.668], [2.813, 1.83, 11.089], [5.97, 9.502, 14.635], [3.773, 2.955, 5.826], [7.704, 4.504, 8.629], [6.836, 1.805, 12.25], [3.259, 4.955, 14.272], [3.962, 6.274, 6.105], [1.108, 8.76, 8.214], [2.575, 8.285, 10.097], [6.443, 4.4, 7.598], [5.823, 9.786, 6.648], [7.312, 9.922, 6.059], [7.773, 0.059, 10.597], [1.628, 7.661, 5.878], [4.69, 6.089, 19.677], [6.93, 3.416, 12.685], [0.986, 2.712, 8.706], [5.941, 8.342, 9.206], [6.418, 5.698, 6.606], [5.719, 9.681, 8.277], [3.447, 0.311, 10.999], [0.951, 9.421, 13.69], [4.353, 1.982, 8.284], [0.433, 1.247, 6.222], [5.031, 0.62, 6.175], [8.786, 10.09, 6.612], [-0.024, 9.751, 14.972], [5.121, 8.703, 10.54], [3.447, 8.674, 12.466], [1.553, 7.498, 9.116], [9.752, 8.802, 6.349], [9.444, 0.815, 5.76], [1.853, 4.984, 5.783], [2.347, 6.208, 14.936], [0.053, 5.076, 10.472], [7.623, 6.302, 14.799], [2.516, 2.239, 12.64], [0.937, 6.205, 14.174], [7.405, 1.585, 10.718], [8.57, 2.704, 10.473], [0.121, 3.906, 9.353], [8.699, 10.322, 8.227], [7.526, 8.211, 9.452], [6.729, 4.306, 11.305], [8.191, 5.06, 15.691], [0.677, 6.508, 10.052], [1.622, 1.931, 9.991], [2.088, 3.343, 7.717], [0.504, 4.644, 11.967], [8.576, 9.486, 9.639], [4.918, 2.956, 9.401], [8.382, 3.672, 13.306], [6.273, 2.14, 9.73], [5.295, 6.881, 6.748], [8.576, 8.355, 18.953], [7.417, 0.841, 23.372], [7.089, 9.591, 21.559], [1.437, 7.905, 17.574], [6.986, 0.693, 17.872], [1.024, 9.91, 18.027], [9.858, 0.846, 23.321], [4.56, 9.598, 21.362], [3.216, 5.883, 19.042], [4.645, 2.55, 16.893], [0.727, 4.341, 21.847], [2.166, 4.34, 23.374], [4.608, 7.846, 23.321], [8.563, 6.091, 22.947], [0.355, 8.546, 16.034], [7.417, 4.341, 23.376], [1.84, 2.591, 21.56], [9.728, 2.721, 19.104], [7.336, 4.386, 17.461], [5.449, 4.384, 16.347], [4.456, 9.616, 19.247], [5.772, 0.99, 16.119], [2.167, 0.84, 23.374], [6.393, 2.635, 18.012], [3.161, 3.047, 18.176], [0.52, 1.102, 19.77], [7.089, 2.593, 21.56], [3.312, 6.091, 22.948], [3.312, 9.59, 22.947], [5.977, 4.343, 21.849], [2.228, 5.867, 16.523], [9.318, 6.361, 19.248], [9.956, 9.805, 19.286], [1.839, 9.591, 21.559], [3.088, 0.434, 19.875], [5.964, 9.17, 17.673], [8.138, 9.847, 16.775], [0.516, 7.933, 19.626], [0.749, 2.706, 17.595], [0.688, 4.206, 19.727], [3.55, 2.566, 15.226], [3.065, 7.666, 14.941], [1.897, 4.655, 18.186], [0.726, 0.841, 21.848], [8.563, 2.592, 22.949], [9.858, 4.347, 23.318], [9.812, 2.598, 21.363], [7.61, 6.383, 18.01], [7.418, 7.841, 23.373], [0.727, 7.842, 21.846], [8.562, 9.591, 22.948], [2.167, 7.84, 23.372], [9.811, 9.6, 21.362], [9.811, 6.1, 21.362], [4.544, 9.573, 16.1], [3.833, 0.514, 17.472], [5.727, 4.891, 19.502], [9.996, 4.824, 13.67], [1.839, 6.09, 21.559], [2.139, 1.146, 18.416], [5.977, 7.841, 21.848], [5.941, 0.423, 19.583], [5.976, 0.841, 21.847], [5.245, 7.647, 19.702], [7.09, 6.09, 21.561], [9.858, 7.846, 23.318], [0.248, 6.107, 17.926], [3.312, 2.59, 22.949], [4.562, 2.597, 21.365], [4.607, 4.345, 23.32], [4.608, 0.843, 23.32], [4.561, 6.1, 21.364], [-0.18, 2.39, 16.077], [4.992, 1.111, 13.766], [2.629, 9.032, 13.885], [5.647, 3.462, 13.655], [8.668, 0.913, 19.012], [7.608, 9.342, 15.143], [5.066, 4.781, 14.652], [0.654, 3.407, 14.774], [3.359, 10.34, 14.754], [6.128, 6.087, 14.261], [9.039, 9.52, 14.19], [7.489, 8.136, 17.527], [9.937, 8.187, 12.411], [0.064, 0.752, 15.564], [8.844, 2.823, 17.023], [8.6, 4.394, 19.17], [3.349, 8.516, 17.66], [7.606, 7.65, 15.746], [2.383, 3.2, 14.114]]}, "run_times": ["melt and quench of 2 cells with the learned potential PET-MAD, 64 runs (163 atoms): 1,989 to 5,285 s each on 4 vCPUs (AMD EPYC, Intel Xeon).", "r²SCAN relaxation, 127 runs (163 atoms): 100 to 832 s each on 16 vCPUs (AMD EPYC, Intel Xeon).", "HSE06 single point, 4 runs (163 atoms): 403 to 799 s each on 16 vCPUs (AMD EPYC, Intel Xeon)."]}